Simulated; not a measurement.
{"formula": "TaOCl2", "space_group": "C2/m", "property": "electric field gradients and quadrupole couplings", "method": {"name": "r²SCAN+rVV10", "program": "dft", "known_error": "In our tests on 74 crystals, 83 quadrupole couplings of various elements lay typically 10% from the measured ones, and within 25% four times in five, though small ones can be far off."}, "notes": ["The gradients are for atoms at rest. Vzz is the tensor's principal value of largest size. A coupling is the size of eQVzz/h, for the isotope's tabulated quadrupole moment Q (Stone, IAEA, INDC(NDS)-0833, 2021). A site's number counts its element's sites in the structure's order.", "Spin–orbit coupling is left out, which can move the gradients at and beside Ta. In our tests it moved some heavy elements' by next to nothing, and Bi's in Bi₂Se₃ by over half.", "The remaining notes are on the crystal's structure and ground state.", "The gap of a halide in r²SCAN+rVV10 is typically 25 to 35% too narrow, by our tests."], "structure": {"cell": {"a": 12.975, "b": 3.831, "c": 6.641, "beta": 105.46}, "sites": [["Ta", "4i", -0.0002, 0, 0.2181], ["O", "4i", 0.4986, 0, 0.2303], ["Cl", "4i", 0.1348, 0, 0.569], ["Cl", "4i", 0.1562, 0, 0.0827]], "relaxed_in": "r²SCAN+rVV10", "starting_structure": "a calculated one from the Open Quantum Materials Database"}, "values": {"sites": {"Ta": {"Vzz_1e21_V_per_m2": -56.5, "asymmetry": 0.18, "isotope": "181Ta", "quadrupole_coupling_size_MHz": 4333, "highest_NQR_line_MHz": 926}, "O": {"Vzz_1e21_V_per_m2": -1.46, "asymmetry": 0.18, "isotope": "17O", "quadrupole_coupling_size_MHz": 0.904, "highest_NQR_line_MHz": 0.27}, "Cl1": {"Vzz_1e21_V_per_m2": -10.2, "asymmetry": 0.58, "Vzz_axis": "along b", "isotope": "35Cl", "quadrupole_coupling_size_MHz": 20.1, "highest_NQR_line_MHz": 10.6}, "Cl2": {"Vzz_1e21_V_per_m2": -9.29, "asymmetry": 0.09, "Vzz_axis": "along b", "isotope": "35Cl", "quadrupole_coupling_size_MHz": 18.4, "highest_NQR_line_MHz": 9.19}}}, "ground_state": {"method": "r²SCAN+rVV10", "program": "dft", "energy_above_hull_meV_per_atom": 0, "magnetic_order": "none"}, "notes_on_the_results": {"notes": ["By Löwdin's projections, Cl1's p orbital along the axis of Vzz holds 1.90 electrons, and the two across it 1.74 each on average; Cl2's p orbital along the axis of Vzz holds 1.86 electrons, and the two across it 1.70 each on average. These counts move charge from anions to cations, so they compare only between sites with like neighbours, and to about 0.03 electron. In our tests an imbalance of under 0.2 electron followed the gradient poorly."]}, "run_times": {"this_property": ["r²SCAN+rVV10 single point with electric field gradients (8 atoms, 240 k-points): 24 s on 4 vCPUs (Intel Xeon).", "r²SCAN+rVV10 single point (8 atoms, 240 k-points): 45 s on 4 vCPUs (Intel Xeon).", "Together these used 4.6 vCPU-minutes."]}}